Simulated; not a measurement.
{"formula": "LaNi2Sn2", "space_group": "I4/mmm", "property": "relaxed structure and formation energy", "method": {"name": "r²SCAN", "program": "dft", "known_error": "On alloys and other crystals with few anions or none in our tests, it missed measured formation enthalpies by 0.05 eV per atom and volumes by 1.5% on average. Its competing phases and elements may have used one too. Put on one zero, their energies agreed within 0.13 meV per atom in nine of ten, but about one magnetic run in fifty ended in another state."}, "notes": ["A learned potential took the relaxation's first steps, and DFT finished it. No distortion of lower symmetry was looked for, except any that an order of spins or orbitals brings, so the crystal may be unstable against one.", "The values with spin–orbit coupling rest on a further run, with no atom moved. All the others leave it out.", "The hull is built from a list of measured and predicted phases of these elements, in the same method. Most of those were relaxed by a learned potential and then loosely by DFT, which in a few left the potential's cell as it was.", "In our tests the cohesive energies of 22 transition metals missed by 0.4 eV per atom on average, and a compound carries its elements' errors in proportion.", "The states at the Fermi level are averaged over about 0.1 eV.", "The formation energy is relative to double hcp La, ferromagnetic fcc Ni and grey Sn.", "A real form can lie above another if it is made at high pressure or temperature. DFT can also misrank two forms, as r²SCAN puts rutile above anatase, and hcp Co above bcc.", "r²SCAN puts grey tin, the reference for Sn, about 0.1 eV per atom too far below white tin, the metal (against the real difference in Mehl et al., arXiv:2010.07168). So a metal's formation energy can be about 0.1 eV too high for each Sn atom, as our fit to measured intermetallics also finds, with a wide scatter. That changes its energy above the hull only where elemental Sn is a competing phase."], "caution": "Some of these results are doubtful; see the notes after them.", "structure": {"cell": {"a": 4.467, "c": 10.431}, "sites": [["La", "2a", 0, 0, 0], ["Ni", "4d", 0, 0.5, 0.25], ["Sn", "4e", 0, 0, 0.3603]], "relaxed_in": "r²SCAN", "before_relaxation": {"source": "a calculated one from the Materials Project", "space_group": "I4/mmm", "cell": {"a": 4.451, "c": 10.364}, "sites": [["La", "2a", 0, 0, 0], ["Ni", "4d", 0, 0.5, 0.25], ["Sn", "4e", 0, 0, 0.3597]]}}, "values": {"formation_energy_eV_per_atom": -0.529, "energy_above_hull_meV_per_atom": 49, "cohesive_energy_eV_per_atom": 4.48, "band_gap_eV": 0.0, "states_at_fermi_level_per_eV_per_atom": 0.75, "unenhanced_sommerfeld_coefficient_mJ_per_K2_per_mol_of_atoms": 1.77, "density_g_per_cm3": 7.88, "volume_Å3_per_atom": 20.82, "magnetic_order": "none", "formation_energy_with_spin_orbit_eV_per_atom": -0.53, "band_gap_with_spin_orbit_eV": 0.0, "states_at_fermi_level_with_spin_orbit_per_eV_per_atom": 0.75, "dimensions_of_bonding": 3, "is_polar": false, "nearest_neighbours_Å": {"Ni–Sn": 2.51, "La–Ni": 3.43}, "neighbours": {"La": "8 Ni at 3.43 Å and 10 Sn (8 at 3.48 and 2 at 3.76 Å)", "Ni": "4 Sn at 2.51 Å, 4 Ni at 3.16 Å and 4 La at 3.43 Å", "Sn": "4 Ni at 2.51 Å, 1 Sn at 2.92 Å and 5 La (4 at 3.48 and 1 at 3.76 Å)"}, "lowest_mixture_of_other_formulas": [{"formula": "LaNiSn2", "space_group": "Cmcm", "share_of_atoms": 0.533, "formation_energy_eV_per_atom": -0.698, "structure_is_from": "the Materials Project"}, {"formula": "LaNi4Sn2", "space_group": "I4/mcm", "share_of_atoms": 0.467, "formation_energy_eV_per_atom": -0.404, "structure_is_from": "the Materials Project"}], "energy_above_that_mixture_meV_per_atom": 32}, "notes_on_the_results": {"notes": ["The crystal lies 49 meV per atom above another structure of this formula, one from OQMD in space group P2_1/m. That structure has a formation energy of −0.578 eV per atom and 20.3 Å³ per atom, and is listed with 10 atoms in its primitive cell. On its own mesh of k-points, that structure's gap is zero in r²SCAN.", "The relaxed crystal is itself among the listed phases, one from the Materials Project, and the Materials Project or the COD lists a sample in its space group.", "No lower state came from starting with parallel or opposed spins."]}, "run_times": {"relaxation_and_ground_state": ["r²SCAN single point, 17 runs: from 7 s (5 atoms, 392 k-points, light settings) to 22 s (10 atoms, 196 k-points, spin-polarised, light settings) on 4 vCPUs (AMD EPYC), summing to 3.7 min.", "r²SCAN single point (10 atoms, 216 k-points, spin-polarised, light settings): 9 s on 16 vCPUs (AMD EPYC).", "r²SCAN relaxation, 2 runs (5 atoms): 11 s (400 k-points, 4 steps) and 20 s (864 k-points, 5 steps) on 4 vCPUs (AMD EPYC).", "r²SCAN single point with band energies (5 atoms, 512 k-points, bands at 199 k-points): 14 s on 4 vCPUs (AMD EPYC).", "r²SCAN single point with density of states (5 atoms, 243 k-points, 1,944-point k-mesh for the density of states): 11 s on 4 vCPUs (AMD EPYC).", "r²SCAN+SOC single point with density of states (5 atoms, 243 k-points, 1,944-point k-mesh for the density of states): 11 s on 16 vCPUs (AMD EPYC).", "Together these used 24 vCPU-minutes."]}}